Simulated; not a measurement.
{"film": "amorphous GeS₂", "guest": "Ta", "method": "Plane-wave PAW DFT in our DFT code, at Γ, in fixed periodic cells with one added atom of the guest. Many starts were proposed by a learned potential, and r²SCAN found every structure here, with a cutoff of 330 eV, coarse grids and a held total spin. Energies are single points at those structures, with a free spin and the program's search for lower electronic states, in r²SCAN, r²SCAN+rVV10 and PBEsol at 570 eV, and in HSE06 and DD-PBE0 at 510 eV. (The cutoffs are smooth, and the program's warnings quote their upper ends, 10% higher.) Another method may prefer another site, spin or path than r²SCAN's. DD-PBE0 is PBE0 with 1/ε∞ of exact exchange, here 0.23. A full shell with a wide gap was tested for a magnetic state only in r²SCAN. There is no spin–orbit coupling, and no thermal or zero-point term. A cell's highest filled and lowest empty Kohn–Sham levels are given where they lie at the guest, shifted for its images, which can put them outside the gap.", "cells": "The film is modelled by 6 periodic cells, with no surface, which were chosen from 10 for a low energy and a wide gap. First a learned NEP potential quenched them from the melt at a median rate of about 0.5 K/ps under 0.3 GPa, and the learned PET-MAD-S 1.6 annealed those. r²SCAN, in an earlier build of our DFT code, then aged each by keeping whichever of over 100 local disturbances lowered it, and r²SCAN+rVV10 relaxed it to zero stress. This record uses 2 of them. ", "check_against_measurements": "We found no measured energy of solution or charge level to check these against. In As₂Se₃, cells with Cu, Ag or Au are stablest at −1 at mid-gap, while tracers of all three drift as about +1 in the real glass. In HSE06, +1 lies under 0.1 eV higher (4% of the gap or less). The guest's Bader charge is nearly the same at both, so the glass holds the two further electrons. Ten ions' bonds in silica, two silicate glasses and As₂Se₃ were a mean of 3.7% from those in X-ray absorption, and mostly too long, which missed our mark of 3%. The measured ions have compensating charges nearby, which these lack, and six are in a glass of another composition.", "known_errors": "Cells scatter by a median 0.14 eV, and in 10 trials another seed's first search moved the stablest energy by a mean of 0.15 eV (each about 6% of a typical one), and at worst by 0.65 eV. In cells four times as large, 9 energies at charge +1 moved by a mean of 0.02 eV (about 1%), 16 at +2 by 0.10 eV (2%), and 10 at higher charges by 0.25 eV (5%), and at worst by 0.53 eV. About a tenth of charged sites have a potential that is centred away from the guest, and can be further off. VASP's r²SCAN, at the same structures, differed from 21 energies of solution by a mean of 0.04 eV (1.5%). A search twice as hard found a site over 0.1 eV lower for 16 of 81 charges, and ended that much higher for 3. Real films have rarer and deeper sites, and other defects, than a few small cells do, and their density may differ.", "film_alone": {"atoms_in_a_cell": {"Ge": 34, "S": 68}, "density_g_per_cm3": 2.77, "r²SCAN_permittivity_at_Γ_as_a_median_of_three_cells": {"static": 6.29, "optical": 4.33}, "flaws_summed_over_these_cells": {"Ge with 2 bonds": 3, "Ge with 3 bonds": 2}}, "definitions": "An energy of solution is that of moving one atom from its own crystal (bcc Ta, relaxed in each semilocal method on a dense mesh), or from the vacuum, to the lowest site found in a cell. Any electrons go to or from the middle of that method's gap. A real contact sets another Fermi level, and each eV higher adds the charge × 1 eV, so a negative energy needn't mean that the metal dissolves. A charge is the whole cell's, and needn't be the guest's oxidation state. Its images are corrected by Kumagai and Oba's scheme. Charges from 0 to +4 were tried. A learned potential relaxed over 100 starts in a cell, in its voids and its bonds, and at each charge r²SCAN relaxed the lowest few and some others. The guest replaces no atom, so a slow reaction with the film could end lower. A charge has values only if r²SCAN leaves no loose electron, hole or spin in the film in at least half of the cells, though the film's own bonds may take up or give a pair of electrons. A level under 0 or over the gap lies in a band. Two of the film's atoms count as bonded up to 0.33 Å over their covalent radii's sum, unless both are Si, Ge, B or P and they share two or more N, O or C neighbours. A bond is listed as broken or made only if their distance also changes by over 0.5 Å, and a metal's contacts with metals, Si or Ge aren't listed.", "stablest_charge_at_mid-gap": {"r²SCAN": "+1", "r²SCAN+rVV10": "+1", "PBEsol": "+1", "HSE06": "+1", "DD-PBE0": "+1"}, "its_mean_energy_of_solution_eV": {"from_its_crystal": {"r²SCAN": -2.15, "r²SCAN+rVV10": -2.17, "PBEsol": -2.06}, "from_the_free_atom": {"r²SCAN": -10.07, "r²SCAN+rVV10": -10.48, "PBEsol": -11.0, "HSE06": -9.65, "DD-PBE0": -9.68}}, "references'_moments_μB": {"the_free_atom": 3.0}, "methods_agree_on": {"the_stablest_charge": true, "the_sign_from_its_crystal": true, "the_sign_from_the_free_atom": true}, "by_charge": {"+1": {"mean_from_its_crystal_eV": {"r²SCAN": -2.15, "r²SCAN+rVV10": -2.17, "PBEsol": -2.06}, "mean_from_the_free_atom_eV": {"r²SCAN": -10.07, "r²SCAN+rVV10": -10.48, "PBEsol": -11.0, "HSE06": -9.65, "DD-PBE0": -9.68}, "r²SCAN_lowest_sites": {"cell 1": {"from_its_crystal_eV": -2.45, "charge_correction_in_that_eV": 0.11, "film's_bonds_changed": {"broken": {"Ge–S": 3, "S–S": 2}, "made": {"Ge–S": 3}}, "neighbours_Å": "S 2.26, S 2.35, S 2.40, S 2.42, S 2.53", "guest's_Bader_charge_e": 2.16, "cell's_moment_μB": 0, "atoms_within_3.6_Å_of_the_guest_xyz": "S 1.70 -0.58 -1.37; S 0.09 -1.15 2.04; S 0.90 1.85 1.24; S -1.86 1.36 -0.74; S -1.44 -1.88 -0.89; Ge -0.89 2.90 0.49; Ge -0.59 -2.95 0.95; Ge 0.65 -2.71 -1.87"}, "cell 2": {"from_its_crystal_eV": -1.85, "charge_correction_in_that_eV": 0.29, "film's_bonds_changed": {"broken": {"Ge–S": 4, "S–S": 1}, "made": {"Ge–S": 3}}, "neighbours_Å": "S 2.29, S 2.30, S 2.38, S 2.63, S 2.67, S 2.71", "guest's_Bader_charge_e": 2.09, "cell's_moment_μB": 0, "atoms_within_3.6_Å_of_the_guest_xyz": "S 1.81 -0.43 1.33; S 1.06 -0.70 -1.92; S 0.46 2.32 -0.29; S -1.32 -1.22 1.92; S -1.72 -1.76 -1.03; S -2.46 1.07 0.35; Ge 2.50 -1.79 -0.46; Ge -1.61 3.07 -0.31"}}}, "+3": {"mean_from_its_crystal_eV": {"r²SCAN": 1.0, "r²SCAN+rVV10": 0.96, "PBEsol": 0.56}, "mean_from_the_free_atom_eV": {"r²SCAN": -6.92, "r²SCAN+rVV10": -7.34, "PBEsol": -8.37, "HSE06": -6.56, "DD-PBE0": -6.59}, "r²SCAN_lowest_sites": {"cell 1": {"from_its_crystal_eV": 1.15, "charge_correction_in_that_eV": 1.72, "film's_bonds_changed": {"broken": {"Ge–S": 3, "S–S": 1}, "made": {"Ge–S": 3, "S–S": 1}}, "neighbours_Å": "S 2.36, S 2.38, S 2.40, S 2.47, S 2.66, S 2.69, S 2.90", "guest's_Bader_charge_e": 2.15, "cell's_moment_μB": 0, "lowest_empty_level": {"share_on_the_guest": 0.42}, "atoms_within_3.6_Å_of_the_guest_xyz": "S -1.12 1.79 -1.04; S 0.76 0.80 2.11; S 1.83 -0.78 -1.34; S -1.47 -1.29 -1.51; S 1.73 1.90 0.69; S 0.34 -2.37 1.23; S -2.21 -0.27 1.86; Ge -0.01 3.35 0.10; Ge 0.36 -2.48 -2.34; Ge -2.84 -2.12 0.34; Ge 2.49 -2.54 0.23"}, "cell 2": {"from_its_crystal_eV": 0.84, "charge_correction_in_that_eV": 1.73, "film's_bonds_changed": {"broken": {"Ge–S": 2, "S–S": 1}, "made": {"Ge–S": 2}}, "neighbours_Å": "S 2.29, S 2.29, S 2.35, S 2.52, S 2.55, Ge 2.94", "guest's_Bader_charge_e": 2.14, "cell's_moment_μB": 0, "lowest_empty_level": {"share_on_the_guest": 0.42}, "atoms_within_3.6_Å_of_the_guest_xyz": "S -2.16 0.15 0.75; S 0.96 1.05 1.79; S 0.52 -2.28 0.23; S 0.45 1.98 -1.49; S 0.78 -0.78 -2.30; Ge -1.21 1.86 1.93"}}}}, "charges_with_no_value": {"0": "In r²SCAN much of the spin lies in the film, away from the guest, in most or all of the cells.", "+2": "In r²SCAN a hole lies in the film, or in a new bond between its anions, in most or all of the cells.", "+4": "In r²SCAN a hole lies in the film, or in a new bond between its anions, in most or all of the cells."}, "doubts": ["Some of these results are doubtful; see the notes after them."], "notes_on_the_results": {"doubts": ["The search found the cell lower at mid-gap at charge 0, which has no value.", "At charge +1 in cell 1, the guest binds to or undoes a flaw of the cell's own (Ge with 2 bonds), which may hold some of the charge, and may be rarer in a real film.", "At charge +1 in cell 2, the guest binds to or undoes a flaw of the cell's own (Ge with 3 bonds), which may hold some of the charge, and may be rarer in a real film.", "At charge +3 in cell 1, the guest binds to or undoes a flaw of the cell's own (Ge with 2 bonds), which may hold some of the charge, and may be rarer in a real film."]}, "run_times": ["the guest's starting places, by geometry alone, 2 runs: 7 to 9 s each on 4 vCPUs (AMD EPYC 9755).", "relaxations with a learned potential, and not DFT, 20 runs (103 atoms): 5 to 31 s each on one shared H100.", "relaxations at each charge, in r²SCAN at the searches' cutoff, in our DFT code, 2 runs (103 atoms): 170 to 171 s each on one H100.", "single points in r²SCAN, then r²SCAN+rVV10, then PBEsol, with the search for lower states, in our DFT code, 6 runs (102 to 103 atoms): 80 to 430 s each on 8 vCPUs (AMD EPYC, AMD EPYC 9755).", "single points in HSE06, then DD-PBE0, with the search for lower states, in our DFT code, 2 runs (102 atoms): 15 to 22 s each on one H200.", "relaxations at each charge, in r²SCAN at the searches' cutoff, in our DFT code, 2 runs (103 atoms): 766 to 797 s each on 4 vCPUs (AMD EPYC 9755).", "single points in HSE06, then DD-PBE0, with the search for lower states, in our DFT code, 4 runs (103 atoms): 39 to 52 s each on one H100.", "relaxations of the film with the guest taken out, in r²SCAN at the searches' cutoff, in our DFT code, 2 runs (102 atoms): 714 to 885 s each on 4 vCPUs (AMD EPYC 9755).", "single points in r²SCAN, with the search for lower states, in our DFT code, 2 runs (102 atoms): 197 to 257 s each on 8 vCPUs (AMD EPYC 9755).", "the free atom in r²SCAN, in our DFT code (1 atoms): 185 s on 8 vCPUs (Intel Xeon).", "the free atom in r²SCAN+rVV10, in our DFT code (1 atoms): 312 s on 8 vCPUs (Intel Xeon).", "the free atom in PBEsol, in our DFT code (1 atoms): 91 s on 8 vCPUs (AMD EPYC).", "the free atom in HSE06, in our DFT code (1 atoms): 146 s on 8 vCPUs (AMD EPYC).", "the free atom in DD-PBE0, in our DFT code (1 atoms): 282 s on 8 vCPUs (Intel Xeon).", "the guest's own crystal, relaxed in r²SCAN, in our DFT code (1 atoms): 25 s on 8 vCPUs (Intel Xeon).", "the guest's own crystal, relaxed in r²SCAN+rVV10, in our DFT code (1 atoms): 25 s on 8 vCPUs (Intel Xeon).", "the guest's own crystal, relaxed in PBEsol, in our DFT code (1 atoms): 19 s on 8 vCPUs (AMD EPYC)."]}